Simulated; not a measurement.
{"material": "amorphous As₂₈Ge₂₁Te₂₉Se₂₂", "nominal_atomic_percent": {"As": 28.0, "Ge": 21.0, "Se": 22.0, "Te": 29.0}, "how_its_cells_were_made": "A learned potential (a NEP) cooled 6 melts of about 100 atoms (starting temperature 1200 K) at 0.7 K/ps, under 0.3 GPa, and another, PET-MAD, annealed them. VASP, in r²SCAN+rVV10 without spin, then relaxed each glass's atoms and volume at 0 K. The melts were cooled under a load, which was chosen to bring six trial glasses near their measured densities. So fast a quench leaves more disorder than a real glass has, and the composition may really crystallise or unmix.", "cell": "Number 3 of 6. One cell's values scatter about the glass's.", "atoms_in_the_cell": {"As": 28, "Ge": 21, "Se": 22, "Te": 29}, "structure": {"method": "A learned potential's quench, last relaxed in r²SCAN+rVV10 by our DFT code.", "cubic_cell_side_angstrom": 14.448, "positions_angstrom": {"As": [[14.44, 10.36, 11.75], [13.32, 14.34, 2.19], [6.74, 6.32, 6.45], [9.75, 13.81, 11.11], [8.16, 4.34, 6.64], [6.39, 5.78, 8.82], [10.67, 9.41, 12.46], [7.34, 13.31, 10.79], [12.8, 1.51, 10.04], [12.19, 1.78, 12.47], [13.05, 5.34, 5.03], [10.6, 12.59, 4.55], [9.6, 4.67, 4.67], [6.66, 6.3, 14.33], [9.68, 1.54, 12.34], [0.04, 9.12, 9.54], [4.08, 4.29, 11.97], [13.49, 1.17, 6.31], [0.37, 5.87, 3.38], [12.28, 11.58, 11.39], [13.84, 5.18, 1.14], [10.11, 10.57, 0.2], [5.92, 6.13, 11.99], [7.41, 13.44, 13.29], [3.63, 12.12, 13.36], [4.89, 12.35, 5.73], [13.22, 12.37, 7.7], [9.38, 7.4, 13.37]], "Ge": [[10.29, 5.12, 13.87], [13.71, 3.61, 6.71], [3.33, 9.09, 5.74], [5.78, 10.04, 5.89], [8.44, 10.27, 6.21], [12.22, 6.45, 8.35], [6.36, 3.33, 3.5], [10.44, 1.0, 9.44], [4.56, 5.32, 0.78], [3.79, 0.01, 10.18], [6.17, 10.83, 2.45], [1.49, 3.26, 3.35], [1.52, 1.34, 6.61], [7.51, 14.35, 3.38], [4.92, 7.74, 9.13], [3.23, 4.86, 6.68], [13.21, 10.4, 0.95], [1.06, 9.48, 3.48], [8.7, 7.8, 6.77], [7.9, 11.01, 13.51], [10.85, 12.91, 7.0]], "Se": [[1.4, 3.47, 7.96], [9.32, 11.51, 8.18], [10.32, 10.23, 4.65], [9.18, 2.81, 10.34], [10.13, 0.75, 7.12], [10.14, 6.96, 5.03], [1.3, 10.44, 5.68], [5.9, 1.32, 2.28], [7.93, 5.04, 2.97], [6.54, 8.9, 3.83], [8.45, 10.1, 11.39], [5.17, 13.86, 13.97], [6.74, 2.67, 5.74], [13.56, 6.99, 10.24], [4.32, 3.26, 14.1], [11.88, 4.11, 8.16], [4.68, 4.15, 8.54], [8.04, 12.34, 2.18], [4.6, 8.12, 11.46], [2.94, 8.03, 3.62], [6.02, 9.68, 8.32], [13.52, 7.2, 6.5]], "Te": [[4.13, 12.19, 3.26], [6.15, 1.16, 10.15], [12.62, 12.67, 13.79], [5.83, 9.76, 0.1], [2.68, 7.37, 7.79], [10.83, 0.05, 1.29], [1.87, 5.62, 12.37], [2.52, 13.82, 7.94], [9.57, 8.23, 1.36], [12.18, 10.14, 8.64], [1.36, 11.02, 1.42], [7.88, 3.98, 13.77], [9.89, 7.33, 9.1], [13.31, 8.14, 2.92], [13.39, 2.01, 3.82], [2.95, 1.3, 4.49], [4.22, 4.82, 3.31], [1.58, 13.8, 13.57], [3.93, 11.93, 10.77], [11.35, 4.61, 1.77], [9.61, 1.45, 3.38], [13.18, 12.47, 4.05], [0.58, 2.81, 0.86], [2.61, 6.98, 0.19], [2.16, 1.34, 11.74], [13.48, 8.59, 13.42], [7.15, 13.61, 5.84], [13.87, 13.52, 10.08], [12.15, 4.4, 12.18]]}}, "density": {"method": "The volume that VASP's r²SCAN+rVV10 gave after the learned potential's quench.", "known_error": "It was about 4% under the measured density in 32 chalcogenide glasses and films.", "g_per_cm3": 4.99}, "thermal_conductivity": {"method": "Calculated by the harmonic theory of Allen and Feldman, in r²SCAN+rVV10 without spin, by our plane-wave PAW DFT code. That relaxed the cell's atoms again at its volume, to 0.003 eV/Å, and found its force constants by perturbation theory, at 300 eV and Γ. They were interpolated to 4×4×4 wavevectors, with the long-ranged forces of the Born charges. A mode's diffusivity sums its couplings to the others by the heat flux, and we gave that sum's delta function a Gaussian's standard deviation of 0.38 meV, which is four spacings of the lower half of the modes. The modes have Bose–Einstein statistics, and the structure is frozen at every temperature. Anharmonicity, the long free paths of sound waves, any electrons' heat and a film's interfaces are left out.", "known_error": "It usually reads low, and it failed its check on changes. For about 35 chalcogenide glasses and films at room temperature, it gave a median of about 0.75 of the measured value, and 0.6 to 1.15 for eight in ten. Most bulk selenides read about 0.7, as did Ge₂Sb₂Te₅, the best-measured film, while one laboratory's films and two Te-rich glasses mostly read high. It followed the changes among bulk Ge–Ga–Se glasses, but among like tellurides it did worse than assuming none. Other temperatures are unchecked, and many such glasses soften or crystallise below 600 K.", "at_300_k_w_per_m_k": 0.14, "along_x_y_and_z_at_300_k_w_per_m_k": [0.143, 0.141, 0.138], "by_temperature_w_per_m_k": {"100 K": 0.13, "150 K": 0.136, "200 K": 0.138, "250 K": 0.14, "300 K": 0.14, "400 K": 0.141, "500 K": 0.141, "600 K": 0.142}}, "dielectric_response": {"method": "Perturbation theory in r²SCAN+rVV10 by our DFT code, on one shifted k-point, with the ions' part from the harmonic modes at Γ. One soft mode can dominate that part in a cell.", "known_error": "These weren't checked against measurements, and defect levels in a quenched cell's gap can inflate them. In 99 chalcogenide cells the electronic constant was a median 6% above that of a method in VASP, and the static one 9%. In this cell, the program warned that the k-points may be too few for this response.", "electronic_dielectric_constant": 12.4, "static_dielectric_constant": 20.7, "mean_born_charges_e": {"As": 0.67, "Ge": 2.16, "Se": -1.63, "Te": -0.97}}, "run_times": ["r²SCAN+rVV10 relaxation, perturbation theory with a field and Allen–Feldman sums in our DFT code (100 atoms): 1,191 s on 16 vCPUs (AMD EPYC)."]}